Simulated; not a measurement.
{"formula": "TiSnO3", "space_group": "R-3", "property": "phonon spectrum", "method": {"name": "harmonic phonons by finite displacements in r²SCAN+rVV10", "program": "The DFT code for the forces and phonopy 4.13 for the interpolation, with our own scripts for the force constants and sums", "known_error": "In our tests of r²SCAN on insulators without moments, the highest optical frequency at Γ, without any longitudinal shift, was typically 1.3% from the measured one (91 crystals) and the entropy at 298 K 1.2% (62), with nine in ten within about 6 and 4%, but one soft polar mode was 30% too low."}, "notes": ["The force constants are from frozen waves at 4 distinct wavevectors, on a superlattice that is at least 10 Å across.", "The LO–TO splitting is from Born charges and ε∞ found by perturbation theory with r²SCAN.", "The optical frequencies at Γ are without the shift of the longitudinal modes.", "The sums over the modes are given whether or not the crystal survives to each temperature, and leave out anharmonicity and thermal expansion.", "An instability between the calculated wavevectors could be missed, as could a weak one to a uniform strain.", "The Debye temperature is that of a Debye spectrum with the same mean frequency, and can lie far from the usual one, which rests on the sound waves.", "Wavevectors q are in the reciprocal axes of the conventional cell.", "The values leave out spin–orbit coupling.", "The remaining notes are on the crystal's structure and ground state.", "The gap in r²SCAN+rVV10 is typically 20 to 30% too narrow, by our tests."], "caution": "Some of these results are doubtful; see the notes after them.", "structure": {"cell": {"a": 5.061, "c": 20.541}, "sites": [["Ti", "6c", 0, 0, 0.1701], ["Sn", "6c", 0, 0, 0.393], ["O", "18f", 0.0012, 0.3554, 0.5519]], "relaxed_in": "r²SCAN+rVV10", "starting_structure": "a calculated one from the Materials Project"}, "values": {"has_imaginary_modes": false, "highest_frequency_cm-1": 741, "optical_frequencies_at_gamma_cm-1": [83, 117, 117, 169, 189, 189, 191, 217, 217, 261, 261, 363, 366, 397, 397, 406, 406, 452, 473, 473, 497, 497, 564, 564, 580, 661, 708], "highest_longitudinal_frequency_at_gamma_cm-1": 741, "frequencies_at_zone_boundary_cm-1": {"q = (0, 0, 3/2)": [27, 27, 38, 83, 114, 114, 169, 189, 189, 207, 216, 216, 261, 261, 366, 367, 398, 398, 408, 408, 452, 473, 473, 502, 502, 560, 560, 643, 709, 741], "q = (1/2, 0, 1/2)": [59, 88, 106, 108, 123, 126, 134, 168, 174, 236, 240, 254, 287, 303, 309, 334, 392, 396, 412, 445, 449, 470, 483, 493, 528, 529, 619, 649, 693, 705], "q = (0, 1/2, 1)": [61, 96, 105, 105, 120, 130, 132, 168, 175, 237, 238, 254, 288, 304, 308, 334, 392, 402, 413, 446, 448, 472, 484, 494, 531, 532, 611, 639, 690, 704]}, "dispersion_cm-1": {"(ζ, 0, 0)": {"ζ = 0": [0, 0, 0, 83, 117, 117, 169, 189, 191, 199, 217, 217, 261, 333, 363, 366, 397, 397, 406, 452, 473, 473, 480, 497, 564, 564, 580, 661, 689, 708], "ζ = 3/4*": [36, 66, 101, 109, 114, 127, 139, 183, 200, 205, 218, 225, 259, 328, 347, 355, 388, 396, 409, 453, 459, 466, 482, 499, 525, 554, 587, 655, 686, 707], "ζ = 3/2": [61, 96, 105, 105, 120, 130, 132, 168, 175, 237, 238, 254, 288, 304, 308, 334, 392, 402, 413, 446, 448, 472, 484, 494, 531, 532, 611, 639, 690, 704]}, "(ζ, ζ, 0)": {"ζ = 0": [0, 0, 0, 83, 117, 117, 169, 189, 191, 199, 217, 217, 261, 333, 363, 366, 397, 397, 406, 452, 473, 473, 480, 497, 564, 564, 580, 661, 689, 708], "ζ = 1/3*": [80, 84, 99, 104, 106, 137, 149, 161, 163, 212, 285, 286, 304, 306, 318, 320, 362, 365, 413, 455, 460, 463, 477, 478, 528, 549, 611, 643, 698, 700], "ζ = 1/2": [61, 96, 105, 105, 120, 130, 132, 168, 175, 237, 238, 254, 288, 304, 308, 334, 392, 402, 413, 446, 448, 472, 484, 494, 531, 532, 611, 639, 690, 704]}, "(0, 0, ζ)": {"ζ = 0": [0, 0, 0, 83, 117, 117, 169, 189, 189, 211, 217, 217, 261, 261, 363, 372, 397, 397, 406, 406, 452, 473, 473, 497, 497, 564, 564, 643, 708, 741], "ζ = 3/4*": [19, 19, 25, 83, 116, 116, 169, 189, 189, 209, 217, 217, 261, 261, 364, 370, 397, 397, 407, 407, 452, 473, 473, 499, 499, 562, 562, 643, 709, 741], "ζ = 3/2": [27, 27, 38, 83, 114, 114, 169, 189, 189, 207, 216, 216, 261, 261, 366, 367, 398, 398, 408, 408, 452, 473, 473, 502, 502, 560, 560, 643, 709, 741]}}, "density_of_states": {"bin_width_cm-1": 40, "percent_of_modes": [1, 4, 11, 7, 7, 7, 5, 5, 6, 7, 4, 12, 6, 5, 1, 3, 3, 6, 0]}, "mean_frequency_cm-1": 343, "mean_frequency_by_element_cm-1": {"Ti": 300, "Sn": 132, "O": 427}, "debye_temperature_of_the_mean_frequency_K": 658, "widest_gap_cm-1": 0, "zero_point_energy_meV_per_atom": 63.8, "vibrational_free_energy_meV_per_atom": {"50 K": 63, "100 K": 62, "200 K": 51, "298 K": 34, "600 K": -57, "1000 K": -234}, "vibrational_entropy_J_per_K_mol_atoms": {"50 K": 1.8, "100 K": 5.7, "200 K": 13.9, "298 K": 20.8, "600 K": 35.9, "1000 K": 48.1}, "isochoric_heat_capacity_J_per_K_mol_atoms": {"50 K": 3.5, "100 K": 8.2, "200 K": 15.4, "298 K": 19.4, "600 K": 23.2, "1000 K": 24.3}, "isochoric_specific_heat_at_298_K_J_per_g_K": 0.451, "mean_on_site_force_constant_N_per_m": {"Ti": 332, "Sn": 168, "O": 198}, "rms_displacement_along_one_axis_at_298_K_Å": null, "rms_displacement_along_one_axis_at_0_K_Å": null, "rms_displacement_by_axis_at_298_K_Å": null}, "measured": ["Measured: highest zone-centre phonon 706 cm⁻¹ (powder, 300 K, Raman)."], "ground_state": {"method": "r²SCAN+rVV10", "program": "dft", "energy_above_hull_meV_per_atom": 27, "magnetic_order": "none"}, "notes_on_the_results": {"notes": ["No mode is imaginary at the wavevectors that were calculated. Between them the interpolation dips to 5i cm⁻¹ in a few modes, which is probably its own error.", "The zone's boundary is listed only where a wave doubles the cell. The softest mode there has 55% of its kinetic energy on Sn, 23% on Ti and 22% on O, and moves the atoms mostly perpendicular to c.", "The spectrum has no gap wider than 6 cm⁻¹.", "The displacements are unsettled and may be far off, and the sums at 50 to 200 K are less sure than the rest, since they rest on the longest waves, which the interpolation makes too soft.", "The dispersion's lines are in the reciprocal axes of the conventional cell, and run from Γ up to the wave that doubles the primitive cell. A point with * is interpolated, which is least sure for the lowest branches, and can make a real mode imaginary. At ζ = 0 the longitudinal modes have their shift for that direction. Here the interpolation may well make the lowest modes too soft."]}, "run_times": {"this_property": ["r²SCAN+rVV10 single point (10 atoms, 200 k-points): 13 s on 4 vCPUs (AMD EPYC).", "r²SCAN+rVV10 single point, 47 runs: from 9 s (10 atoms, 200 k-points) to 36 s (20 atoms, 100 k-points) on 16 vCPUs, summing to 15 min.", "r²SCAN DFPT permittivity and Born charges with their ground state (10 atoms, 108 k-points, further k-points of its own for the field's response): 14 s on 16 vCPUs (AMD EPYC).", "phonopy, phonon spectrum and thermal properties from given force constants (10 atoms): 6 s on 4 vCPUs (AMD EPYC).", "phonopy, phonon density of states from given force constants (10 atoms): 4 s on 4 vCPUs (AMD EPYC).", "phonopy, phonon dispersion from given force constants (10 atoms): 3 s on 4 vCPUs (AMD EPYC).", "Together these used 4.1 vCPU-hours."]}}